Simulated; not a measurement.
{"formula": "Zr3Bi2", "space_group": "Pnma", "property": "magnetic ground state among collinear orders", "method": {"name": "r²SCAN+rVV10", "program": "dft", "known_error": "On metals with no moment on V to Ni or in an f shell in our tests, it told rightly whether a magnet has a net moment or is an antiferromagnet in 4 of 7, gave moments to 7 of 18 that have no magnetic order, and made weak magnets' moments several times too large. Its competing phases and elements may have used any of our builds. Put on one zero, their energies agreed within 0.13 meV per atom in nine of ten, but about one magnetic run in fifty ended in another state."}, "notes": ["The moments are spins alone, and a site's is that within a sphere whose radius is about 0.4 of its atom's shortest bond.", "A label such as Zr2 counts that element's sites, in the structure's order.", "The values with spin–orbit coupling rest on a further run, with no atom moved and the spins started along c. All the others leave it out."], "caution": "Some of these results are doubtful; see the notes after them.", "values": {"magnetic_order": "antiferromagnetic", "kind_of_order_is_decided_in_this_method": false, "net_moment_μB_per_formula_unit": 0.0, "site_moments_μB": {"Zr2": [0.16, -0.16], "Zr3": [0.26, -0.26]}, "with_spin_orbit": {"sizes_of_spin_moments_μB": {"Zr": {"from": 0.02, "to": 0.27}}}, "without_it_on_the_same_k_points": {"sizes_of_spin_moments_μB": {"Zr": {"from": 0.02, "to": 0.26}}}, "list_of_orders": [{"order": "the ground state's order (spins opposed in half of the Zr2–Zr3 pairs at 3.73 Å and all of the Zr3–Zr3 pairs at 3.93 Å)", "energy_meV_per_magnetic_atom": -2.8}, {"order": "spins opposed in none of the Zr2–Zr3 pairs at 3.73 Å and all of the Zr3–Zr3 pairs at 3.93 Å (0.3 μB on only half of the Zr)", "energy_meV_per_magnetic_atom": -2.4}, {"order": "spins opposed in all of the Zr2–Zr3 pairs at 3.73 Å and all of the Zr3–Zr3 pairs at 3.93 Å", "energy_meV_per_magnetic_atom": -2.4}, {"order": "parallel spins (0.2 μB on only half of the Zr)", "energy_meV_per_magnetic_atom": 0}]}, "structure": {"cell": {"a": 11.514, "b": 4.015, "c": 10.735}, "sites": [["Zr", "4c", 0.0381, 0.25, 0.1184], ["Zr", "4c", 0.2023, 0.25, 0.7899], ["Zr", "4c", 0.3741, 0.25, 0.0831], ["Bi", "4c", 0.3, 0.25, 0.5001], ["Bi", "4c", 0.4575, 0.25, 0.8235]], "relaxed_in": "r²SCAN+rVV10", "starting_structure": "a calculated one from the Alexandria database"}, "ground_state": {"method": "r²SCAN+rVV10", "program": "dft", "energy_above_hull_meV_per_atom": 37}, "notes_on_the_results": {"notes": ["By their coarse meshes of k-points, the list's energies can be several meV off.", "The magnetic order is undecided, since the lowest states are too close to rank with confidence. One of them has a net moment of 0.5 μB per formula unit, and the values are for another. Spins are parallel out to 3.12 Å, and opposed in half of the Zr2–Zr3 pairs at 3.72 Å and in all of the Zr3–Zr3 pairs at 3.95 Å. DFT often gives a metal weak moments that the real one lacks, so this one's may not be real.", "This is the lowest state found from 11 collinear starts. The list's distances and energies, per magnetic atom, are from rougher runs with fewer k-points, on the structure relaxed from parallel spins. With the two compared states relaxed and with the full k-points, this state lies 3.6 meV per magnetic atom below parallel spins. The list leaves out further states, from −1.4 up. The atoms that count as magnetic here are 2/3 of the Zr."]}}